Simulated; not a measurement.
{"formula": "MgPd2Ga", "space_group": "Cmcm", "property": "electric field gradients and quadrupole couplings", "method": {"name": "r²SCAN", "program": "our DFT code", "known_error": "In our tests on 74 crystals, 83 quadrupole couplings of various elements lay typically 10% from the measured ones, and within 25% four times in five, though small ones can be far off."}, "notes": ["The gradients are for atoms at rest. Vzz is the tensor's principal value of largest size. A coupling is the size of eQVzz/h, for the isotope's tabulated quadrupole moment Q (Stone, IAEA, INDC(NDS)-0833, 2021).", "The gradient at Pd is what is left of large parts that cancel. In our repeats of gradients over 0.3 × 10²¹ V/m² that passed our other checks, our DFT code's and VASP's sizes differed by over a quarter at 3 of 36 sites of Pd and 12 of 55 of Pt."], "caution": "Some of these results are doubtful; see the notes after them.", "values": {"sites": {"Mg": {"Vzz_1e21_V_per_m2": -0.21, "asymmetry": 1.0, "isotope": "25Mg", "quadrupole_coupling_size_MHz": 1.03, "highest_NQR_line_MHz": 0.273}, "Pd": {"Vzz_1e21_V_per_m2": 1.2, "asymmetry": 0.39, "isotope": "105Pd", "quadrupole_coupling_size_MHz": 19.1, "highest_NQR_line_MHz": 5.56}, "Ga": {"Vzz_1e21_V_per_m2": 1.25, "asymmetry": 0.44, "Vzz_axis": "along b", "isotope": "69Ga", "quadrupole_coupling_size_MHz": 5.17, "highest_NQR_line_MHz": 2.67}}}, "structure": {"cell": {"a": 6.185, "b": 8.798, "c": 4.399}, "sites": [["Mg", "4c", 0, 0.1252, 0.25], ["Pd", "8g", 0.2373, 0.3807, 0.25], ["Ga", "4c", 0, 0.638, 0.25]], "relaxed_in": "r²SCAN", "starting_structure": "a calculated one from the Alexandria database"}, "ground_state": {"method": "r²SCAN", "program": "our DFT code", "energy_above_hull_meV_per_atom": 6, "magnetic_order": "none"}, "notes_on_the_results": {"notes": ["By Löwdin's projections, Ga's p orbital along the axis of Vzz holds 0.83 electrons, and the two across it 0.88 each on average. These counts move charge from anions to cations, so they compare only between sites with like neighbours, and to about 0.03 electron. In our tests an imbalance of under 0.2 electron followed the gradient poorly.", "At Mg and Pd, a coarser mesh of k-points may change the gradient by up to a quarter, or by 0.04 × 10²¹ V/m² where it is small.", "Where the asymmetry is near 1, Vzz's sign and axis say little.", "The remaining notes are on the crystal's structure and ground state.", "The crystal lies 6 meV per atom above another structure of this formula, one from the Materials Project in space group Fm-3m."]}, "run_times": {"this_property": ["Our DFT code, r²SCAN single point with electric field gradients, 2 runs (8 atoms): 16 s (1,536 k-points) and 28 s (3,380 k-points) on 16 vCPUs (Intel Xeon).", "Our DFT code, r²SCAN single point (8 atoms, 756 k-points): 49 s on 4 vCPUs (Intel Xeon).", "Together these used 15 vCPU-minutes."]}}